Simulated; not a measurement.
{"formula": "TlMnVF6", "space_group": "C2", "property": "magnetocrystalline anisotropy and orbital moments", "method": {"name": "r²SCAN with spin–orbit coupling, in the projected form, by second variation, without the spins' canting", "program": "dft", "known_error": "Our tests hardly cover such a crystal, and so don't give its error. r²SCAN has no unique form for spins that can tilt. On 60 random magnets with small cells, in the DFT code but with older PAW data and coarser k-meshes, the spin–orbit part in its multicollinear form, which we trust less, differed from the projected form's by a median of 21%, and had the other sign for 6."}, "notes": ["These values belong to the calculated collinear order, which may well not be the real one, and another order would have others.", "An element's sites are numbered as they come in the structure.", "The remaining notes are on the crystal's structure and ground state.", "The crystal's structure is within 0.1 Å of space group P312.", "In our tests on five chlorides and bromides, the gap in r²SCAN with a U was up to 1.5 eV too narrow. We have tested no fluoride, whose gap may be several eV too narrow.", "r²SCAN+U can choose the wrong magnetic order, or give one to a crystal that really has none.", "With a U, an order of the d orbitals can distort a crystal far more than it really does."], "caution": "Some of these results are doubtful; see the notes after them.", "values": {"anisotropy_constant_MJ_per_m3": 0.061, "anisotropy_energy_meV_per_magnetic_atom": 0.029, "easy_axis": "b", "hard_axis": "[1 0 0.16]", "direction_is_clear_of_the_known_error": false, "spin_magnetisation_T": 0.53, "orbital_moments_μB": {"spins along b": {"Mn": 0.002, "V": -0.038}, "spins along [−0.17 0 1]": {"Mn": 0.002, "V": -0.036}}}, "structure": {"cell": {"a": 5.535, "b": 9.509, "c": 5.87, "beta": 90.41}, "sites": [["Tl", "2a", 0, 0, 0], ["Mn", "2b", 0, 0.3304, 0.5], ["V", "2b", 0, 0.6653, 0.5], ["F", "4c", 0.1151, 0.5088, 0.6875], ["F", "4c", 0.1741, 0.7996, 0.6868], ["F", "4c", 0.2052, 0.1797, 0.6836]], "relaxed_in": "r²SCAN+U (U = 1.7 eV on Mn and 1 eV on V)", "starting_structure": "a calculated one from the Alexandria database"}, "ground_state": {"method": "r²SCAN+U", "program": "dft", "energy_above_hull_meV_per_atom": 38, "magnetic_order": "ferromagnetic", "kind_of_order_is_decided_in_this_method": false}, "notes_on_the_results": {"notes": ["These values may be far off, even in sign, since it is an insulator whose V has 2 of one spin's d orbitals, and none of the other's, over 80% full.", "Spin–orbit coupling is added to the collinear state by second variation. In r²SCAN the spin moments within atomic spheres are Mn 4.25, V 1.54, F1 0.04, F3 0.04, F2 0.04 μB. This calculation leaves out the U, so its moments and gap differ from the ground state's. The magnetic atoms are taken to be those of Mn and V. Without spin–orbit coupling, and on a rough k-mesh, the gap is about 1.1 eV.", "The easiest direction comes out as b. Spins along [−0.17 0 1] cost 0.0292 meV per magnetic atom more, and along [1 0 0.16], the hardest, 0.0675. The barrier between the first two is K = 0.061 MJ/m³, to within about 0.003 from the k-points and their smearing. K is less than semilocal functionals usually miss by in an insulator, so which direction is easier isn't settled.", "In meV per magnetic atom, the energy along [−0.17 0 1] less that along b is made of −0.0092 from spin–orbit coupling in second variation and +0.0383 from the dipolar fields between the atoms (without a sample's shape). Half the change in each element's spin–orbit energy is Tl −0.0008, Mn −0.0023, V −0.0039, F −0.0020. That splits what two elements cause together equally between them, and would add up to the first part if second order were exact.", "Orbital moments are means over a site's atoms, projected on orthogonalised (Löwdin) atomic orbitals, in second variation, and positive where parallel to the atom's spin.", "The anisotropy field 2|K|/M would be 0.288 T and the hardness 0.52, but no field, magnetic hardness or energy product is given as a value, since K's sign isn't settled.", "The dipolar part is summed over the spin density of the run without spin–orbit coupling. It leaves out each atom's field on itself, taking an atom to be all the points that lie nearest to it. With touching spheres as the atoms, it would be +0.0328 meV per magnetic atom, in place of +0.0383.", "In its projected form, r²SCAN sees the spin density only along the direction that is being tested, so a tilt of the spins away from that direction has no exchange field. Symmetry lets the spins cant when they lie along some of these directions. The projected form leaves out the energy of that canting, which can exceed the whole anisotropy, and reverse its sign. Second variation in the multicollinear form, which includes canting but can also give an ion a false anisotropy, above all one of spin ½, would make the whole energy along [−0.17 0 1] less that along b +0.0247 meV per magnetic atom, in place of +0.0292.", "The finest k-mesh has 504 points, with a smearing of 0.05 eV. The directions are compared by their free energies at that smearing. The PAW data and the cutoff, of 627 eV, are the defaults of the DFT code.", "The anisotropy is for 0 K, and includes the dipolar energy. We haven't tested the orbital moments against measurements. The anisotropy belongs to the distorted crystal, and can be quite different in space group P312, with which the relaxation began.", "The remaining notes are on the crystal's structure and ground state.", "The crystal's relaxation began in space group P312 with 9 atoms in the primitive cell, and didn't keep that symmetry.", "The magnetic order is undecided, since the lowest states are too close to rank with confidence.", "The gap depends on the order: in r²SCAN+U and on the same k-points, another state, with opposed spins and no net moment, has a gap that is 0.08 eV wider."]}, "run_times": {"this_property": ["r²SCAN single point (9 atoms, 63 k-points, spin-polarised): 59 s on 4 vCPUs (Intel Xeon).", "NumPy and SciPy, dipolar sum over the spin density: 12 s on 4 vCPUs (Intel Xeon).", "r²SCAN single point with force-theorem magnetic anisotropy, continued from the converged state, 2 runs (9 atoms, 63 k-points, 504-point k-mesh for the non-self-consistent bands, spin-polarised): 4.1 to 5.5 min each on 4 vCPUs (Intel Xeon).", "Together these used 43 vCPU-minutes."]}}